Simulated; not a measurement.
{"formula": "InSe", "space_group": "R3m", "property": "relaxed structure and ground state", "method": {"name": "BLYP", "program": "dft", "in_general": "The crystal is relaxed with density functional theory in a plane-wave PAW code, using BLYP, a GGA functional, with spin. DFT starts from a learned potential's guess (PET-MAD or PET-OMat) where that lies near the starting structure, and from the starting structure too where the guess goes far. A few collinear magnetic orders are tried wherever a moment survives, and the relaxation keeps the starting symmetry unless such an order lowers it. All this is at 0 K, for perfectly ordered crystals, without zero-point energy, spin–orbit coupling, a Hubbard U or long-range dispersion forces."}, "caution": "Some of these results are doubtful; see the notes after them.", "structure": {"cell": {"a": 4.212, "c": 42.017}, "sites": [["In", "3a", 0, 0, 0], ["In", "3a", 0, 0, 0.0685], ["Se", "3a", 0, 0, 0.3037], ["Se", "3a", 0, 0, 0.4315]], "relaxed_in": "BLYP", "starting_structure": "a calculated one from the Materials Project", "before_relaxation": {"space_group": "R3m", "cell": {"a": 4.047, "c": 25.826}, "sites": [["In", "3a", 0, 0, 0], ["In", "3a", 0, 0, 0.1085], ["Se", "3a", 0, 0, 0.2845], ["Se", "3a", 0, 0, 0.4906]]}}, "values": {"volume_Å3_per_atom": 53.79, "density_g_per_cm3": 2.99, "formation_energy_eV_per_atom": -0.586, "band_gap_eV": 0.91, "least_direct_gap_eV": 1.0, "magnetic_order": "none"}, "notes_on_the_results": {"notes": ["Relaxed InSe: space group R3m, 4 atoms in the primitive cell, 53.79 Å³ per atom, 2.99 g/cm³", "Neighbours: In1 has 3 Se at 2.73 Å and 1 In at 2.88 Å [InSe₃, with angles of 101°]. In2 has 3 Se at 2.73 Å and 1 In at 2.88 Å [InSe₃, with angles of 101°]. Se1 has 3 In at 2.73 Å. Se2 has 3 In at 2.73 Å.", "The strongest bonds, judged by their lengths, form layers.", "DFT ends in this structure from a learned potential's guess, which lay near the starting structure.", "Formation energy: −0.586 eV per atom, from tetragonal In (space group I4/mmm) and trigonal Se (space group P3_121).", "Magnetism: no moments survive from a start with parallel spins.", "Band gap (BLYP): 0.91 eV, indirect, from a point near k = (0.1, 0.08, 1.34) to the zone-boundary point k = (0, 0, 1.5). At their nearest, the two edges' k-points lie 0.27 Å⁻¹ apart. The least direct gap is 1.00 eV, at the zone-boundary point k = (0, 0, 1.5). Here k is in the reciprocal axes of the conventional cell."], "on_the_method": {"caveats": ["Its layers, chains or molecules are all but unbound in this functional, so its volume probably depends on where the relaxation stopped."]}}, "run_times": {"this_calculation": ["BLYP single point (4 atoms, 100 k-points, spin-polarised): 4 s on 4 vCPUs (AMD EPYC).", "BLYP relaxation, 3 runs (4 atoms): from 6 s (100 k-points, 2 steps) to 27 s (100 k-points, 30 steps) on 4 vCPUs (AMD EPYC), summing to 39 s.", "BLYP single point with band energies, 2 runs (4 atoms, 121 k-points): 4 s (bands at 22 k-points) and 7 s (bands at 89 k-points) on 4 vCPUs (AMD EPYC).", "Together these used 3.6 vCPU-minutes."]}}